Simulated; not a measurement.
{"formula": "MnMoO4", "space_group": "P2/c", "property": "relaxed structure and ground state", "method": {"name": "PBE+U (U = 3.9 eV on Mn and 4.38 eV on Mo)", "program": "dft", "in_general": "The crystal is relaxed with density functional theory in a plane-wave PAW code, using PBE+U, with spin. That is PBE, a GGA functional, with Dudarev's U of 2.4 eV on V, 2.8 eV on Cr, 3.9 eV on Mn, 3.5 eV on Fe, 3.32 eV on Co, 6.2 eV on Ni, 4.38 eV on Mo and 6.2 eV on W. DFT starts from a learned potential's guess (PET-MAD or PET-OMat) where that lies near the starting structure, and from the starting structure too where the guess goes far. A few collinear magnetic orders are tried wherever a moment survives, and the relaxation keeps the starting symmetry unless such an order, or an order of the orbitals, lowers it. All this is at 0 K, for perfectly ordered crystals, without zero-point energy, spin–orbit coupling or long-range dispersion forces. Each U acts on the metal's d orbitals, made orthogonal to its neighbours' orbitals. The values are those that Wang et al. use (2021, Sci. Rep. 11, 15496), but we refitted V's, Cr's and Fe's to measured enthalpies, since theirs act on other orbitals and are too strong on these. With a U the d electrons can settle in several states. So where a magnetic ion's electrons have a choice of orbitals, or a magnet has little or no gap, the DFT code searches for the lowest state within the cell. Where its orbitals have less symmetry than the crystal, the atoms are free to follow.", "caveats": ["The reference energies of O₂, F₂, Cl₂ and each metal with a U, and most values of U, were fitted to measured formation enthalpies, which may have included this crystal's.", "This is the dense wolframite form. The usual form is in C2/m, and is calculated apart."]}, "caution": "Some of these results are doubtful; see the notes after them.", "structure": {"cell": {"a": 4.884, "b": 5.884, "c": 5.003, "beta": 90.52}, "sites": [["Mn", "2e", 0, 0.1893, 0.25], ["Mo", "2f", 0.5, 0.6845, 0.25], ["O", "4g", 0.2512, 0.129, 0.6038], ["O", "4g", 0.2904, 0.3975, 0.0537]], "relaxed_in": "PBE+U (U = 3.9 eV on Mn and 4.38 eV on Mo)", "starting_structure": "a calculated one from the Materials Project", "before_relaxation": {"space_group": "P2/c", "cell": {"a": 4.749, "b": 5.729, "c": 4.951, "beta": 90.59}, "sites": [["Mn", "2e", 0, 0.182, 0.25], ["Mo", "2f", 0.5, 0.6852, 0.25], ["O", "4g", 0.2451, 0.1232, 0.6006], ["O", "4g", 0.2846, 0.3942, 0.0577]]}}, "values": {"volume_Å3_per_atom": 11.98, "density_g_per_cm3": 4.96, "formation_energy_eV_per_atom": -2.058, "band_gap_eV": 2.01, "least_direct_gap_eV": 2.29, "magnetic_order": "antiferromagnetic", "net_spin_moment_μB_per_formula_unit": 0.0, "largest_atomic_spin_moment_μB": 4.17}, "notes_on_the_results": {"notes": ["Relaxed MnMoO₄: space group P2/c, 12 atoms in the primitive cell, 11.98 Å³ per atom, 4.96 g/cm³", "Neighbours: Mn has 6 O (2 at 2.12, 2 at 2.17 and 2 at 2.36 Å) [MnO₆ octahedron, uneven bonds, angles 75 to 109°]. Mo has 6 O (2 at 1.79, 2 at 1.90 and 2 at 2.20 Å) [MoO₆ octahedron, uneven bonds, angles 73 to 104°]. O1 has 1 Mo at 1.79 Å and 2 Mn at 2.17 and 2.36 Å. O2 has 2 Mo at 1.90 and 2.20 Å and 1 Mn at 2.12 Å. The shortest Mo–Mo distance is 3.31 Å, Mn–Mn 3.35 Å and Mn–Mo 3.56 Å.", "Formation energy: −2.058 eV per atom, from Mn's fitted energy, Mo's fitted energy and O₂'s fitted energy.", "Magnetism: antiferromagnetic, with no net moment. Spins are opposed in all of the Mn–Mn pairs at 3.35 Å and in all at 4.43 Å. The spins form alternating (001) layers, 2.5 Å apart. The moments within atomic spheres, whose radii are about 0.4 of each atom's shortest bond and so grow with it, are Mn ±4.17, Mo ±0.04 μB.", "This is the lowest state found from 12 collinear starts. On the structure relaxed from parallel spins, rougher runs with fewer k-points give the states these energies in meV per Mn, by the share of Mn–Mn pairs that are opposed: none at 3.36 Å, none at 4.41 Å, all at 4.88 Å, none at 5.88 Å and all at 5.90 Å, −1.7; half at 3.36 Å, half at 4.41 Å, all at 4.88 Å, none at 5.88 Å and half at 5.90 Å, −1.4; this order (all at 3.36 Å, all at 4.41 Å, none at 4.88 Å, none at 5.88 Å and all at 5.90 Å), −1.1; half at 3.36 Å, half at 4.41 Å, all at 4.88 Å, all at 5.88 Å and half at 5.90 Å, −1.0; parallel, 0. With each relaxed and with the full k-points, this state lies 1.5 meV per Mn below parallel spins. The order that is lowest in the list has no final run to set against this one, so the pattern of the opposed spins is in doubt. The list leaves out further states, from −1.0 up.", "Occupations of the d shells' natural orbitals, out of 1 for each spin, with U = 3.9 eV on Mn and 4.38 eV on Mo: Mn, majority 1.00, 0.99 × 2, 0.98 × 2 and minority 0.08, 0.07, 0.03, 0.02 × 2; Mo, majority 0.42, 0.41, 0.39 × 3 and minority 0.41, 0.40, 0.38, 0.37, 0.35.", "Band gap (PBE+U): 2.01 eV, indirect, from the zone-boundary point k = (0, 0.5, 0.5) to the zone-boundary point k = (0, 0.5, 0). The least direct gap is 2.29 eV, at the zone-boundary point k = (0, 0.5, 0). Here k is in the reciprocal axes of the conventional cell."], "on_the_method": {"caveats": ["The order that is lowest in the list has no final run to set against this one, so the pattern of the opposed spins is in doubt."]}}, "run_times": {"this_calculation": ["PBE+U single point, 20 runs (spin-polarised): from 6 s (12 atoms, 48 k-points, light settings) to 48 s (12 atoms, 256 k-points) on 4 vCPUs (Intel Xeon), summing to 4.5 min.", "PBE+U relaxation, 2 runs (12 atoms, 72 k-points, spin-polarised): 9 s (8 steps) and 9 s (7 steps) on 16 vCPUs (AMD EPYC).", "PBE+U single point with band energies, 3 runs (12 atoms, 256 k-points, spin-polarised): from 11 s (bands at 54 k-points) to 14 s (bands at 147 k-points) on 16 vCPUs (AMD EPYC), summing to 36 s.", "Together these used 32 vCPU-minutes."]}}